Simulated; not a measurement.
{"formula": "Ta4VFe3", "space_group": "Pmmm", "property": "plasma frequency and Fermi velocity", "method": {"name": "r²SCAN", "program": "The DFT code and BoltzTraP2 26.3.1", "known_error": "In our tests on 28 metals, its plasma frequencies missed the measured ones by 13% in the median and were mostly too high, most of all in the magnets Fe and FeSn, at 1.7 and 2.6 times the measured."}, "notes": ["BoltzTraP2 interpolated the bands from 4859 irreducible k-points. The sums over the Fermi surface are at 300 K, without spin–orbit coupling. The plasma frequency is Drude's, unscreened. All electrons are taken to have one mean free path λ, which isn't calculated. Correlations that make electrons heavier are left out.", "These are the figures of the magnetic order that is given, and can change much with that order.", "The remaining notes are on the crystal's structure and ground state.", "r²SCAN puts the magnetic metals Cr, Fe and Co too low in energy beside many of their compounds, so one that has been made can seem unstable, most of all where that element is among its competing phases.", "r²SCAN can give a metal moments that are too large, or that the real one lacks, and can choose the wrong order."], "caution": "The crystal's structure or ground state is in some doubt; see the notes after the results.", "structure": {"cell": {"a": 3.07, "b": 4.338, "c": 8.766}, "sites": [["Ta", "1a", 0, 0, 0], ["Ta", "1c", 0, 0, 0.5], ["Ta", "2r", 0, 0.5, 0.254], ["V", "1f", 0.5, 0.5, 0], ["Fe", "1h", 0.5, 0.5, 0.5], ["Fe", "2s", 0.5, 0, 0.2545]], "relaxed_in": "r²SCAN", "starting_structure": "a calculated one from the Alexandria database"}, "values": {"plasma_frequency_eV": 3.26, "rms_fermi_velocity_1e5_m_per_s": 2.64, "resistivity_times_mean_free_path_1e-16_ohm_m2": 13.6, "lowest_plasma_frequency_eV": 3.0, "highest_plasma_frequency_eV": 3.39, "resistivity_times_mean_free_path_along_best_axis_1e-16_ohm_m2": 12.0, "resistivity_times_mean_free_path_along_worst_axis_1e-16_ohm_m2": 17.0}, "ground_state": {"method": "r²SCAN", "program": "dft", "energy_above_hull_meV_per_atom": 79, "magnetic_order": "antiferromagnetic", "kind_of_order_is_decided_in_this_method": false}, "notes_on_the_results": {"notes": ["The plasma frequency is 3.39 eV along a, 3.36 along c and 3.00 along b, with a root mean square of 3.26. On their own k-mesh, these sums have 0.85 states per eV and atom at the Fermi level.", "The resistivity times λ is 12.0 × 10⁻¹⁶ Ω m² along a, 12.8 along c and 17.0 along b, with a harmonic mean of 13.6.", "The remaining notes are on the crystal's structure and ground state.", "The magnetic order is undecided, since the lowest states are too close to rank with confidence.", "In its magnetic order, a distortion strains the crystal by up to 0.8% and shifts atoms by up to 0.04 Å, which is averaged out in the structure that is given."]}, "run_times": {"this_property": ["r²SCAN single point with band energies, 26 runs (16 atoms, 352 k-points, spin-polarised): from 62 s (bands at 328 k-points) to 92 s (bands at 320 k-points) on 16 vCPUs, summing to 32 min.", "BoltzTraP2, band interpolation and Boltzmann transport, 4 runs (16 atoms): from 5 s (24 bands, 100 irreducible k-points) to 22 s (26 bands, 1,769 irreducible k-points) on 4 vCPUs (AMD EPYC), summing to 39 s.", "BoltzTraP2, band interpolation and Boltzmann transport (16 atoms, 26 bands, 4,859 irreducible k-points): 73 s on 32 vCPUs (AMD EPYC).", "Together these used 9.3 vCPU-hours."]}}